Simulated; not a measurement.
{"series": "Exchange of hydroxide, oxide or water for HF, to give Hf(IV) with 4 × fluoride, at a net charge of q", "what_changes": "the net charge q, by protons", "about": "These values are gathered from the members' own records, and the series may have further members that aren't given here. A pair of members is compared in the methods that have both. The methods disagree on it if two put it in opposite orders, each by more than any stated margin, and it's otherwise too close to tell if one is within that margin. Signs are counted likewise. A percentage is null where the mean size is within the margin. Agreement between methods doesn't show that they're right.", "quantities": [{"quantity": "log₁₀ K of exchange, with 12 outer waters", "methods_and_checks": ["Single points in def2-TZVPD and SMD water, with any CCSD(T) in a local approximation (DLPNO) and near its basis limit, on B3LYP-D4's structures and vibrations of the lowest forms that a learned potential proposed, at 25 °C. Any CCSD(T) has ωB97M-V's outer waters. All methods share their arrangements, which scatter by about 6 kJ/mol a solute, so small differences between members may be chance. We found too few measured constants of this sort to check it. As a rough guide, this is the check of our binding constants. Against 553 binding constants that were measured, or follow from measured constants, ωB97M-V's values with 12 outer waters were 2.5 powers of ten off on average (50% of their mean size), with a mean error of +1.8."], "members": [{"member": "q = 0", "note": "[HfF₃(OH)(H₂O)₂] + HF + H₂O ⇌ [HfF₄(H₂O)₄].", "ωB97M-V": 5.9, "PBE0-D3(BJ)": 0.5, "r²SCAN-D4": 3.7, "CCSD(T)": 4.0}, {"member": "q = −2", "note": "[HfF₃(OH)₃]²⁻ + HF ⇌ [HfF₄(OH)₂]²⁻ + H₂O.", "ωB97M-V": 9.8, "PBE0-D3(BJ)": 9.0, "r²SCAN-D4": 8.7, "CCSD(T)": 9.6}], "agreement": {"margin": 0.5, "all methods": {"on_each_member's_sign": {"agree": 1, "disagree": 0, "too_close_to_tell": 1}, "on_each_pair's_order": {"agree": 1, "disagree": 0}}, "PBE0-D3(BJ) against ωB97M-V": {"on_each_member's_sign": {"agree": 1, "disagree": 0, "too_close_to_tell": 1}, "on_each_pair's_order": {"agree": 1, "disagree": 0}, "mean_difference": -3.1, "mean_absolute_difference_as_percent_of_the_mean_size": 39.5, "mean_absolute_difference_in_changes_between_members_as_percent_of_their_mean_size": 117.9}, "r²SCAN-D4 against ωB97M-V": {"on_each_member's_sign": {"agree": 2, "disagree": 0}, "on_each_pair's_order": {"agree": 1, "disagree": 0}, "mean_difference": -1.65, "mean_absolute_difference_as_percent_of_the_mean_size": 21.0, "mean_absolute_difference_in_changes_between_members_as_percent_of_their_mean_size": 28.2}, "CCSD(T) against ωB97M-V": {"on_each_member's_sign": {"agree": 2, "disagree": 0}, "on_each_pair's_order": {"agree": 1, "disagree": 0}, "mean_difference": -1.05, "mean_absolute_difference_as_percent_of_the_mean_size": 13.4, "mean_absolute_difference_in_changes_between_members_as_percent_of_their_mean_size": 43.6}}}, {"quantity": "log₁₀ K of exchange, with no outer waters", "methods_and_checks": ["Single points in def2-TZVPD and SMD water, with any CCSD(T) in a local approximation (DLPNO) and near its basis limit, on B3LYP-D4's structures and vibrations of the lowest forms that a learned potential proposed, at 25 °C. Each species' form was chosen by ωB97M-V, allowing for outer waters, and so needn't be its lowest without them, or in another method. We found too few measured constants of this sort to check it. As a rough guide, this is the check of our binding constants. Against 553 binding constants that were measured, or follow from measured constants, ωB97M-V's values with no outer waters were 9.3 powers of ten off on average (185% of their mean size), with a mean error of +9.3."], "members": [{"member": "q = 0", "note": "[HfF₃(OH)(H₂O)₂] + HF + H₂O ⇌ [HfF₄(H₂O)₄].", "ωB97M-V": 5.7, "PBE0-D3(BJ)": 3.1, "r²SCAN-D4": 6.5, "LC-ωPBE-D3(BJ)": 3.5, "CCSD(T)": 3.8}, {"member": "q = −2", "note": "[HfF₃(OH)₃]²⁻ + HF ⇌ [HfF₄(OH)₂]²⁻ + H₂O.", "ωB97M-V": 13.6, "PBE0-D3(BJ)": 13.6, "r²SCAN-D4": 14.1, "LC-ωPBE-D3(BJ)": 14.1, "CCSD(T)": 13.5}], "agreement": {"margin": 0.5, "all methods": {"on_each_member's_sign": {"agree": 2, "disagree": 0}, "on_each_pair's_order": {"agree": 1, "disagree": 0}}, "PBE0-D3(BJ) against ωB97M-V": {"on_each_member's_sign": {"agree": 2, "disagree": 0}, "on_each_pair's_order": {"agree": 1, "disagree": 0}, "mean_difference": -1.3, "mean_absolute_difference_as_percent_of_the_mean_size": 13.5, "mean_absolute_difference_in_changes_between_members_as_percent_of_their_mean_size": 32.9}, "r²SCAN-D4 against ωB97M-V": {"on_each_member's_sign": {"agree": 2, "disagree": 0}, "on_each_pair's_order": {"agree": 1, "disagree": 0}, "mean_difference": 0.65, "mean_absolute_difference_as_percent_of_the_mean_size": 6.7, "mean_absolute_difference_in_changes_between_members_as_percent_of_their_mean_size": 3.8}, "LC-ωPBE-D3(BJ) against ωB97M-V": {"on_each_member's_sign": {"agree": 2, "disagree": 0}, "on_each_pair's_order": {"agree": 1, "disagree": 0}, "mean_difference": -0.85, "mean_absolute_difference_as_percent_of_the_mean_size": 14.0, "mean_absolute_difference_in_changes_between_members_as_percent_of_their_mean_size": 34.2}, "CCSD(T) against ωB97M-V": {"on_each_member's_sign": {"agree": 2, "disagree": 0}, "on_each_pair's_order": {"agree": 1, "disagree": 0}, "mean_difference": -1.0, "mean_absolute_difference_as_percent_of_the_mean_size": 10.4, "mean_absolute_difference_in_changes_between_members_as_percent_of_their_mean_size": 22.8}}}, {"quantity": "the product's shortest bond from the centre to that ligand, in Å", "methods_and_checks": ["B3LYP-D4 in C-PCM water, with no outer waters. Each species' form was chosen by ωB97M-V, allowing for outer waters, and so needn't be its lowest without them, or in another method."], "members": [{"member": "q = 0", "note": "In [HfF₄(H₂O)₄].", "B3LYP-D4": 2.015}, {"member": "q = −2", "note": "In [HfF₄(OH)₂]²⁻.", "B3LYP-D4": 2.049}]}]}